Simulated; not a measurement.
{"formula": "CsSe2", "space_group": "C2/c", "property": "plasma frequency and Fermi velocity", "method": {"name": "r²SCAN+rVV10", "program": "The DFT code and BoltzTraP2 26.3.1", "known_error": "In our tests on 28 metals, its plasma frequencies missed the measured ones by 13% in the median and were mostly too high, most of all in the magnets Fe and FeSn, at 1.7 and 2.6 times the measured."}, "notes": ["BoltzTraP2 interpolated the bands from 12322 irreducible k-points. The sums over the Fermi surface are at 300 K, without spin–orbit coupling. The plasma frequency is Drude's, unscreened. All electrons are taken to have one mean free path λ, which isn't calculated. Correlations that make electrons heavier are left out."], "caution": "Some of these results are doubtful; see the notes after them.", "values": {"plasma_frequency_eV": 1.36, "rms_fermi_velocity_1e5_m_per_s": 5.88, "resistivity_times_mean_free_path_1e-16_ohm_m2": 167, "lowest_plasma_frequency_eV": 0.41, "highest_plasma_frequency_eV": 2.22, "resistivity_times_mean_free_path_along_best_axis_1e-16_ohm_m2": 66.4, "resistivity_times_mean_free_path_along_worst_axis_1e-16_ohm_m2": null}, "structure": {"cell": {"a": 7.104, "b": 7.102, "c": 8.805, "beta": 108.15}, "sites": [["Cs", "4e", 0, 0.0888, 0.25], ["Se", "8f", 0.0656, 0.4223, 0.9066]], "relaxed_in": "r²SCAN+rVV10", "starting_structure": "a calculated one from the Alexandria database"}, "ground_state": {"method": "r²SCAN+rVV10", "program": "dft", "energy_above_hull_meV_per_atom": 10, "magnetic_order": "none"}, "notes_on_the_results": {"notes": ["The plasma frequency is 2.22 eV along c, 0.71 normal to the bc plane and 0.41 along b, with a root mean square of 1.36. On their own k-mesh, these sums have 0.073 states per eV and atom at the Fermi level.", "The resistivity times λ is 66.4 × 10⁻¹⁶ Ω m² along c, 513 normal to the bc plane and 1000 along b, with a harmonic mean of 167. A product of over 999 isn't given as a value, since it is only rough, and the k-mesh's noise can make it far too low.", "These figures aren't quite converged: between the two densest k-meshes that were used, the lowest, the middle and the highest plasma frequency differ by 0.05, 0.00 and 0.04 eV, and their root mean square by 1%.", "In this method it has few carriers, whose number rests on a slight overlap of the bands, so these figures are only rough."]}, "run_times": {"this_property": ["r²SCAN+rVV10 single point with band energies, 15 runs (6 atoms, 243 k-points): from 8 s (bands at 115 k-points) to 75 s (bands at 3,081 k-points) on 16 vCPUs, summing to 6.4 min.", "BoltzTraP2, band interpolation and Boltzmann transport, 4 runs (6 atoms, 2 bands): from 2 s (115 irreducible k-points) to 17 s (2,046 irreducible k-points) on 4 vCPUs (AMD EPYC), summing to 24 s.", "BoltzTraP2, band interpolation and Boltzmann transport, 2 runs (6 atoms, 2 bands): 2.1 min (5,981 irreducible k-points) and 10 min (12,322 irreducible k-points) on 32 vCPUs (AMD EPYC).", "Together these used 8.5 vCPU-hours."]}}